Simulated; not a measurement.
{"formula": "La3Ir7Ge2", "space_group": "R-3m", "property": "Mössbauer parameters", "of": {"nucleus": "193Ir"}, "method": {"name": "r²SCAN", "program": "dft", "known_error": "These runs use's own PAW data, which differ from the ground state's."}, "notes": ["Spin–orbit coupling is left out, which can move the gradients at and beside Ir. In our tests it moved some heavy elements' by next to nothing, and Bi's in Bi₂Se₃ by over half.", "Where the asymmetry is near 1, the signs and Vzz's axis say little."], "structure": {"cell": {"a": 5.587, "c": 24.504}, "sites": [["La", "3a", 0, 0, 0], ["La", "6c", 0, 0, 0.1414], ["Ir", "3b", 0, 0, 0.5], ["Ir", "18h", 0.167, 0.833, 0.255], ["Ge", "6c", 0, 0, 0.3341]], "relaxed_in": "r²SCAN", "starting_structure": "a calculated one from the Alexandria database"}, "values": {"sites": {"Ir1": {"isomer_shift_mm_per_s": 0.94, "quadrupole_splitting_mm_per_s": -2.87, "Vzz_1e21_V_per_m2": -18.6, "asymmetry": 0, "Vzz_axis": "along c"}, "Ir2": {"isomer_shift_mm_per_s": 0.3, "quadrupole_splitting_mm_per_s": -2.38, "Vzz_1e21_V_per_m2": -13.7, "asymmetry": 0.9, "Vzz_axis": "at 56° to its shortest bond (to Ge)"}}, "mean_isomer_shift_mm_per_s": 0.4}, "ground_state": {"method": "r²SCAN", "program": "dft", "energy_above_hull_meV_per_atom": 44, "magnetic_order": "none"}, "notes_on_the_results": {"notes": ["The parameters are for atoms at rest. Velocities are for the γ ray of 73 keV. The splitting has the sign of eQVzz, for the ground level's tabulated quadrupole moment Q of +751 mb (Stone, IAEA, INDC(NDS)-0833, 2021). A site's number counts its element's sites in the structure's order.", "By Löwdin's projections in the DFT code, Ir1's d orbitals hold 7.89 electrons, and dxy + dx²−y² − (dxz + dyz)/2 − dz² is +0.24, with z along the axis of Vzz; Ir2's d orbitals hold 8.02 electrons, and dxy + dx²−y² − (dxz + dyz)/2 − dz² is +0.21, with z along the axis of Vzz. These counts move charge from anions to cations, so they compare only between sites with like neighbours, and to about 0.03 electron. A positive imbalance makes Vzz more positive, but uneven p orbitals, which aren't counted, often outweigh it.", "The isomer shift is against Ir metal, from the density at the nucleus by a straight line that is fitted to the measured shifts of 7 sites. So few sites make the known error itself unsure, and five of them are complex ions, which we calculated in salts of our own choice."]}, "run_times": {"this_property": ["r²SCAN single point with electric field gradients (12 atoms, 864 k-points): 2.1 min on 4 vCPUs (Intel Xeon).", "r²SCAN single point with electric field gradients on a coarser k-mesh as a check (12 atoms, 392 k-points): 26 s on 4 vCPUs (Intel Xeon).", "r²SCAN single point (12 atoms, 392 k-points): 17 s on 4 vCPUs (AMD EPYC).", "Together these used 11 vCPU-minutes."]}}